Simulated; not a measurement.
{"formula": "MgCN2", "space_group": "P6_3/mmc", "property": "surface energy and band edges", "of": {"face": "(1 0 -1 0)", "termination": "CN2, with 2 Mg at 0.94 Å beneath it as cut"}, "method": {"name": "r²SCAN on a slab, with HSE06 for the band edges that are marked so", "program": "dft", "known_error": "In our tests on ten faces, ionisation energies were on average 0.4 eV off in HSE06 and 0.8 in r²SCAN, and up to 1.1 and 1.7 too low (MgO), and seven faces' affinities 0.3 and 0.4 eV off on average, and up to 0.9 and 1.2; the surface energy is untested."}, "notes": ["The band edges are the crystal's own, and leave out the face's states in the gap.", "The cut breaks 13.0 Mg–N (2.20 Å) bonds per nm², for the two new faces together.", "The slab is bare and stoichiometric. A learned potential (PET-OMat) chose its cut and starting positions, from which r²SCAN relaxed it, with its middle held. A reconstruction may have been missed.", "The remaining notes are on the crystal's structure and ground state.", "The gap in r²SCAN is typically 20 to 30% too narrow, by our tests."], "structure": {"cell": {"a": 3.263, "c": 9.421}, "sites": [["Mg", "2a", 0, 0, 0], ["C", "2c", "1/3", "2/3", 0.25], ["N", "4f", "1/3", "2/3", 0.1202]], "relaxed_in": "r²SCAN", "starting_structure": "a calculated one from the Alexandria database", "slab": {"atoms": 48, "thickness_A": 17.0, "surface_cell": {"a": 3.26, "b": 9.42, "gamma": 90.0}}}, "values": {"surface_energy_J_per_m2": 0.7, "ionisation_energy_eV": 6.47, "electron_affinity_eV": 2.29, "ionisation_energy_hse06_eV": 6.99, "electron_affinity_hse06_eV": 2.02, "gap_at_face_eV": 3.71, "filled_surface_states_above_valence_top_eV": 0.47, "tensile_surface_stress_averaged_over_directions_N_per_m": 0.6, "outer_atoms_move_out_from_slab_middle_A": {"C": -0.03, "N": -0.06}}, "ground_state": {"method": "r²SCAN", "program": "dft", "energy_above_hull_meV_per_atom": 0, "magnetic_order": "none"}, "run_times": {"this_property": ["The learned potential PET-OMat, first guess at the structure, which DFT may not use (8 atoms): 13 s on 4 vCPUs (AMD EPYC).", "The learned potential PET-OMat, screening and relaxations of candidate slabs, 3 runs (at most 128 atoms): from 2.0 min (1 face) to 12 min (13 faces) on 16 vCPUs (AMD EPYC), summing to 18 min.", "r²SCAN relaxation in a fixed cell, 6 runs (cell with vacuum): from 11 s (32 atoms, 10 k-points, 4 steps) to 31 s (96 atoms, 6 k-points, 5 steps) on 16 vCPUs, summing to 1.8 min.", "r²SCAN single point, 6 runs: from 6 s (8 atoms, 189 k-points) to 21 s (40 atoms, 8 k-points, cell with vacuum) on 4 vCPUs (AMD EPYC), summing to 76 s.", "r²SCAN single point, 6 runs (cell with vacuum): from 10 s (48 atoms, 21 k-points) to 32 s (96 atoms, 12 k-points) on 16 vCPUs (AMD EPYC), summing to 1.7 min.", "r²SCAN single point with band energies, 3 runs (cell with vacuum): from 18 s (48 atoms, 21 k-points, bands at 23 k-points) to 64 s (96 atoms, 12 k-points, bands at 17 k-points) on 16 vCPUs (AMD EPYC), summing to 2.0 min.", "r²SCAN single point with band energies, 2 runs (8 atoms, bands at 1 k-point): 5 s (72 k-points) and 5 s (147 k-points) on 4 vCPUs (AMD EPYC).", "HSE06 single point (8 atoms, 72 k-points): 6 s on 16 vCPUs (AMD EPYC).", "HSE06 single point, 3 runs (cell with vacuum): from 26 s (32 atoms, 8 k-points) to 58 s (64 atoms, 4 k-points) on 16 vCPUs (AMD EPYC), summing to 2.2 min.", "Together these used 7.0 vCPU-hours.", "These runs were for 3 cuts of its faces together."]}}